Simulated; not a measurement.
{"formula": "K5(PO4)F2", "space_group": "Amm2", "property": "spin–orbit splittings at the band edges", "method": {"name": "r²SCAN with spin–orbit coupling", "program": "dft", "known_error": "In our tests on 11 semiconductors with no atom heavier than tellurium, r²SCAN's split-off energies were typically 5% under the measured ones (in Carrier and Wei, arXiv:cond-mat/0403409), while its gaps are usually too narrow, and its spin splittings have had only one test against measurement (Sakano et al., arXiv:1205.3005)."}, "notes": ["The bands, and so the gap, were made self-consistent with spin–orbit coupling, with no atom moved.", "Coordinates of k are in the reciprocal axes of the conventional cell.", "The remaining notes are on the crystal's structure and ground state.", "The gap in r²SCAN is typically 20 to 30% too narrow, by our tests."], "values": {"r²SCAN_gap_without_the_coupling_eV": 4.3, "r²SCAN_gap_with_the_coupling_eV": 4.3, "valence_top_at": "zone-boundary point k = (0, 0.5, 0.5)", "conduction_bottom_at": "Γ", "valence_spin_splitting_meV": 0, "valence_spin_splitting_coefficient_α_eV_Å": "under 0.05", "conduction_spin_splitting_meV": 0, "conduction_spin_splitting_coefficient_α_eV_Å": "under 0.05"}, "structure": {"cell": {"a": 7.555, "b": 9.279, "c": 6.102}, "sites": [["K", "2a", 0, 0, 0], ["K", "8f", 0.2672, 0.1852, 0.4784], ["P", "2b", 0.5, 0, 0.9717], ["O", "4c", 0.3325, 0, 0.1197], ["O", "4e", 0.5, 0.1348, 0.8209], ["F", "4d", 0, 0.2243, 0.7362]], "relaxed_in": "r²SCAN", "starting_structure": "a calculated one from the Alexandria database"}, "ground_state": {"method": "r²SCAN", "program": "dft", "energy_above_hull_meV_per_atom": 50, "magnetic_order": "none"}, "notes_on_the_results": {"notes": ["Without the coupling, the valence edge at the zone-boundary point k = (0, 0.5, 0.5) has three levels within 230 meV. With it, the second pair of levels there lies 114 meV lower than the first, and the third 230 meV lower. The closest fit to one threefold level has a split-off energy of 16 meV. That doesn't count as a value, since unrelated levels can fit so small an energy by chance.", "Without the coupling, the conduction edge isn't a threefold level that lies clear of the other bands, so it gets no split-off energy.", "Spins at the valence edge: the band's two branches lie within 1 meV of each other. Near the zone-boundary point k = (0, 0.5, 0.5) they have no splitting that is linear in k, or one with a coefficient under 0.05 eV Å.", "Spins at the conduction edge: the band's two branches lie within 1 meV of each other. Near Γ they have no splitting that is linear in k, or one with a coefficient under 0.05 eV Å."]}, "run_times": {"this_property": ["r²SCAN+SOC single point with band energies (12 atoms, 48 k-points, with a search for the band edges over many further k-points): 29 s on 16 vCPUs (Intel Xeon)."]}}